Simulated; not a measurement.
{"fragment": "SiF2I", "formula": "SiF2I", "face": "Mo₅Si₃(110)", "about": "Part of a network of reactions for the thermal atomic layer deposition of Mo5Si3 on itself. The slab was cut from the crystal at rev-vdW-DF2's lattice (a = 9.661, c = 4.905 Å), and is 6.8 Å thick, with its lowest 39% of atoms held and Si outermost. In rev-vdW-DF2 it had the lowest surface energy of 18 endings of 3 low-index faces that aren't polar, each in its smallest cell, at chemical potentials midway between those of the film's equilibria with its two neighbouring solids. In rev-vdW-DF2's tests of this slab with Cl, CO and an adatom, a finer k-mesh than the energies' moved an energy of adsorption by up to 0.01 eV (0.7%), a wider cell (where the site was the same) by 0.010 eV (0.5%), and more held layers by 0.11 eV (5.8%), where the percentages are of those energies' mean size.", "method": "Plane-wave PAW DFT. rev-vdW-DF2 made the structures and vibrations, from starts that learned potentials proposed, and r²SCAN+rVV10, optB88-vdW and RPBE are single points on those structures. optB88-vdW is close kin to rev-vdW-DF2, so their agreement shows little, and RPBE has no dispersion, so it binds large fragments too weakly. A star marks what is adsorbed. Each fragment is alone in its cell on a clean face, where a film that grows is crowded and rough. Energies are electronic, with no zero-point energy unless they say so. The slab is Mo30Si24, with its lowest 21 atoms held, in a cell of 1.01 nm² by 22.5 Å, with a dipole correction. Its k-mesh is 2×2 shifted for structures and 3×3 for energies, which are extrapolated from a Gaussian smearing of 0.2 eV. Each energy had a search for lower electronic states. rev-vdW-DF2's also tested for a magnet, and the other methods have spin only where it found one. Free molecules and solids were relaxed in rev-vdW-DF2 too, in cells and meshes of their own, and each method has one cutoff for them and the slab. Atoms count as bonded within 1.22 times the sum of their covalent radii plus 0.1 Å, and hollows of different stacking aren't told apart. Wavenumbers are with the slab held still, so by the reduced mass the stretch of a bond to one of its atoms is too low, by up to about half where that atom is much the lighter.", "search": "The learned potential PET-MAD relaxed 112 starts, which were made by docking it at random sites. It then tried 64 changes to the lowest. Another learned potential relaxed 144 more starts. DFT relaxed 5 of the proposed structures.", "known_errors": ["Against 9 binding energies of H, O and small molecules on Ru, Rh and Ir, derived from measurements, the mean absolute error was 0.33 eV (29% of the mean size) in rev-vdW-DF2, 0.49 (43%) in r²SCAN+rVV10, 0.33 (29%) in optB88-vdW and 0.29 (25%) in RPBE. In rev-vdW-DF2, all of them were too strong. RPBE's error is mostly that of NH₃ and two alkanes, which it binds too weakly or not at all. In rev-vdW-DF2, 7 differences between them of over 0.2 eV (0.61 on average) were 25% off, and 100% had the right sign. So rev-vdW-DF2 missed our pass mark (0.2 eV and 25%, with differences under 50% off and 85% right in sign). Trends between faces are barely tested. No measured case had a halogen, a precursor or a large ligand, or was on Mo or a compound.", "A random 75 early fragments were searched again, about three times as hard and from another seed. In rev-vdW-DF2 that found a state over 0.1 eV lower (3% of a mean formation energy) in 6 of them, by at most 0.8 eV. The larger ones among them had had about 50 to 65 starts on PET-MAD, where later ones have 112."], "first_starts_that_became_something_else_on_PET-MAD": {"SiF2* + I*": 25, "SiFI* + F*": 2, "SiF* + F* + I*": 1}, "formation_energy_eV": {"reaction": "2 HF(g) + SiH4(g) + HI(g) → SiF2I* + 3.5 H2(g)", "rev-vdW-DF2": -4.27, "r²SCAN+rVV10": -4.45, "optB88-vdW": -4.39, "RPBE": -3.09, "range": "1.36 eV, 34% of their mean size (0.18 eV without RPBE)", "signs": "agree"}, "in_rev-vdW-DF2": {"bonded": "Si to 1 Mo and 1 Si; I to 1 Mo", "bonds_to_the_slab_Å": {"Si2–Mo(s)": [2.46], "Si2–Si(s)": [2.92], "I4–Mo(s)": [2.95]}, "own_bonds_Å": {"F1–Si2": 1.62, "Si2–F3": 1.62, "Si2–I4": 2.61}, "bader_charge_e": -0.3, "bader_charges_e": {"F1": -0.87, "Si2": 1.81, "F3": -0.86, "I4": -0.37}, "work_function_eV": {"clean": 4.92, "with_it": 5.25}, "d_band_centre_of_the_bonded_atoms_when_clean_eV": -0.32, "largest_move_of_a_slab_atom_Å": 0.24, "wavenumbers_cm-1": "27 40 60 85 152 169 173 179 294 351 787 825", "poses_and_their_eV_above_it_on_the_structures_mesh": [["Si to 1 Mo and 1 Si; I to 1 Mo", 0.0], ["F to 1 Mo; Si to 2 Mo", 0.05], ["Si to 1 Mo; I to 1 Si", 0.1]], "structure_Å": "F1 0.00 0.00 2.21; Si2 1.16 -0.94 1.58; F3 2.30 -0.87 2.73; I4 0.10 -3.26 2.13; Mo(s) 1.59 -1.03 -0.84; Si(s) 2.09 1.33 0.01; Mo(s) -0.30 -3.15 -0.79"}, "run_times": ["a search for a fragment's poses with the learned potential PET-MAD (58 atoms): 344 s on 16 vCPUs (AMD EPYC).", "relaxations with a learned potential, and not DFT (58 atoms): 27 s on one shared H100.", "rev-vdW-DF2 relaxation of a slab, 6 runs (54 to 58 atoms): 20 to 171 s each on 16 vCPUs (AMD EPYC, Intel Xeon).", "rev-vdW-DF2 single point on a slab, with a search for lower electronic states, 4 runs (54 to 58 atoms): 14 to 365 s each on 16 vCPUs (AMD EPYC, Intel Xeon).", "r²SCAN+rVV10 single point on a slab, with a search for lower electronic states, 2 runs (54 to 58 atoms): 73 to 105 s each on 16 vCPUs (AMD EPYC, Intel Xeon).", "optB88-vdW single point on a slab, with a search for lower electronic states, 2 runs (54 to 58 atoms): 19 to 50 s each on 16 vCPUs (AMD EPYC, Intel Xeon).", "RPBE single point on a slab, with a search for lower electronic states, 2 runs (54 to 58 atoms): 16 to 40 s each on 16 vCPUs (AMD EPYC).", "rev-vdW-DF2 force constants of an adsorbate by finite differences in the DFT code (58 atoms): 376 s on 16 vCPUs (Intel Xeon)."]}